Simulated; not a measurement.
{"formula": "Ge2TeS", "space_group": "P2_1/m", "property": "infrared spectrum", "method": {"name": "r²SCAN, from the harmonic vibrations at Γ and the Born charges", "program": "dft", "known_error": "In our tests of r²SCAN on 200 measured infrared and Raman lines of 41 crystals, half of the frequencies were within 1.6% and nine in ten within 7%, soft ones worst, but no intensity was compared with a measurement."}, "notes": ["By symmetry, the optical modes are 8Ag + 4Bg, seen in Raman spectra alone; and 3Au + 6Bu, seen in infrared spectra alone.", "Only a few kinds of bond are examined in naming a mode's motion, so it may also stretch others.", "The lines are at their harmonic, transverse frequencies. Stability away from Γ wasn't calculated. Intensities are areas, averaged over directions and for a mole of the formula as it's written. A relative one has the largest as 100, and is null where symmetry forbids the line. Brackets give the direction of the field that is absorbed. Only the main shares of the kinetic energy are given.", "The values leave out spin–orbit coupling."], "caution": "Some of these results are doubtful; see the notes after them.", "structure": {"cell": {"a": 5.981, "b": 4.016, "c": 8.498, "beta": 98.33}, "sites": [["Ge", "2e", 0.226, 0.25, 0.4589], ["Ge", "2e", 0.2253, 0.25, 0.9159], ["Te", "2e", 0.7213, 0.25, 0.8564], ["S", "2e", 0.8316, 0.25, 0.3676]], "relaxed_in": "r²SCAN", "starting_structure": "a calculated one from the Alexandria database"}, "values": {"infrared_active_lines": 9, "strongest_line_cm-1": 110, "its_intensity_km_per_mol": 1202, "total_intensity_km_per_mol": 3163, "highest_polar_longitudinal_frequency_cm-1": 301, "lines": [{"frequency_cm-1": 9, "symmetry": "Bu (⊥ b)", "relative_intensity": 81, "raman_active": false, "kinetic_energy": "Ge 76%, Te 23%"}, {"frequency_cm-1": 42, "symmetry": "Bu (⊥ b)", "relative_intensity": 3, "raman_active": false, "kinetic_energy": "Ge 49%, Te 33%, S 18%"}, {"frequency_cm-1": 42, "symmetry": "Au (∥ b)", "relative_intensity": 8, "raman_active": false, "kinetic_energy": "Ge 75%, Te 22%"}, {"frequency_cm-1": 53, "symmetry": "Ag", "relative_intensity": null, "raman_active": true, "kinetic_energy": "Ge 70%, S 16%"}, {"frequency_cm-1": 59, "symmetry": "Bg", "relative_intensity": null, "raman_active": true, "kinetic_energy": "Te 60%, Ge 40%"}, {"frequency_cm-1": 70, "symmetry": "Ag", "relative_intensity": null, "raman_active": true, "kinetic_energy": "Te 76%, Ge 23%"}, {"frequency_cm-1": 73, "symmetry": "Bg", "relative_intensity": null, "raman_active": true, "kinetic_energy": "Ge 96%"}, {"frequency_cm-1": 73, "symmetry": "Bu (⊥ b)", "relative_intensity": 4, "raman_active": false, "kinetic_energy": "Ge 56%, Te 25%, S 18%"}, {"frequency_cm-1": 80, "symmetry": "Ag", "relative_intensity": null, "raman_active": true, "kinetic_energy": "Te 64%, Ge 33%"}, {"frequency_cm-1": 83, "symmetry": "Ag", "relative_intensity": null, "raman_active": true, "kinetic_energy": "Ge 87%"}, {"frequency_cm-1": 110, "symmetry": "Au (∥ b)", "relative_intensity": 100, "raman_active": false, "kinetic_energy": "Ge 51%, S 37%"}, {"frequency_cm-1": 135, "symmetry": "Ag", "relative_intensity": null, "raman_active": true, "kinetic_energy": "Ge 77%"}, {"frequency_cm-1": 136, "symmetry": "Bg", "relative_intensity": null, "raman_active": true, "kinetic_energy": "Ge 62%, Te 33%"}, {"frequency_cm-1": 163, "symmetry": "Ag", "relative_intensity": null, "raman_active": true, "kinetic_energy": "Ge 62%, Te 23%"}, {"frequency_cm-1": 164, "symmetry": "Au (∥ b)", "relative_intensity": 16, "raman_active": false, "kinetic_energy": "S 50%, Ge 26%, Te 24%", "motion": "stretches Ge–S"}, {"frequency_cm-1": 171, "symmetry": "Bu (⊥ b)", "relative_intensity": 22, "raman_active": false, "kinetic_energy": "Ge 61%, Te 31%"}, {"frequency_cm-1": 190, "symmetry": "Bg", "relative_intensity": null, "raman_active": true, "kinetic_energy": "S 95%", "motion": "stretches Ge–S"}, {"frequency_cm-1": 213, "symmetry": "Ag", "relative_intensity": null, "raman_active": true, "kinetic_energy": "S 70%, Ge 26%", "motion": "stretches Ge–S"}, {"frequency_cm-1": 234, "symmetry": "Bu (⊥ b)", "relative_intensity": 16, "raman_active": false, "kinetic_energy": "S 62%, Ge 34%", "motion": "stretches Ge–S"}, {"frequency_cm-1": 290, "symmetry": "Ag", "relative_intensity": null, "raman_active": true, "kinetic_energy": "S 78%, Ge 22%", "motion": "stretches Ge–S"}, {"frequency_cm-1": 296, "symmetry": "Bu (⊥ b)", "relative_intensity": 13, "raman_active": false, "kinetic_energy": "S 70%, Ge 30%", "motion": "stretches Ge–S"}]}, "ground_state": {"method": "r²SCAN", "program": "dft", "energy_above_hull_meV_per_atom": 106, "magnetic_order": "none"}, "notes_on_the_results": {"notes": ["The second strongest line, at 9 cm⁻¹, is 81% as strong as the strongest, so a small error could make them change places.", "The Born charges, as means over directions and each element's atoms, are 3.83 for Ge, −4.30 for Te and −3.35 for S. A line's dipole needn't follow from the mean Born charges, since their principal values run from 1.63 to 7.14 for Ge, from −6.92 to −2.31 for Te and from −5.27 to −1.97 for S.", "The polar mode at 9 cm⁻¹ is so soft that a small error in the forces would move it far.", "The lowest vibration at Γ, at 9 cm⁻¹, is too near zero to tell whether the crystal would distort.", "The remaining notes are on the crystal's structure and ground state.", "Without spin–orbit coupling, a narrow gap in r²SCAN of a compound of Sb, Te, Hg or Tl can be too wide as well as too narrow."]}, "run_times": {"this_property": ["r²SCAN DFPT Γ-point phonons, permittivity and Born charges with their ground state (8 atoms, 120 k-points, 500-point k-mesh for the density and further k-points of its own for the field's response): 13 min on 4 vCPUs (AMD EPYC 9R14).", "r²SCAN DFPT Γ-point phonons with their ground state (8 atoms, 420 k-points): 5 s on one H100 GPU.", "Together these used 50 vCPU-minutes and 5 s of an H100."]}}